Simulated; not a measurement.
{"series": "Selective deposition: Ti(NMe₂)₄ [tetrakis(dimethylamido)titanium], after each inhibitor, on two surfaces. The first is bare Ru(0001), and the second is amorphous TiO₂ with 4.1 OH per nm²", "what_changes": "the inhibitor", "about": "These values are gathered from the members' own records, and the series may have further members that aren't given here. A pair of members is compared in the methods that have both. The methods disagree on it if two put it in opposite orders, each by more than any stated margin, and it's otherwise too close to tell if one is within that margin. Signs are counted likewise. A percentage is null where the mean size is within the margin. Agreement between methods doesn't show that they're right.", "quantities": [{"quantity": "the inhibitor's binding energy on the first clean surface less that on the second, in eV, which is negative where the first binds it more strongly", "methods_and_checks": ["Plane-wave PAW DFT, on periodic slabs. Learned potentials quenched any glass and proposed the poses and paths, and r²SCAN+rVV10 refined the lowest, so it gives the structures, bond lengths and charges. The other functionals' energies are single points on those structures, with hybrids only where the slab has a gap. A lower pose or path may exist, and only a few sorts of first reaction were searched. This method's transition states missed our check against measurements: r²SCAN+rVV10 put 18 of 19, mostly of small molecules on silicon and metals, lower against the gas than experiments do, and was off by 0.38 eV on average (76% of their mean size, or 3.7 decades in a rate at 250 °C), and rev-vdW-DF2 by 0.30 eV (59%). A second check judged r²SCAN+rVV10's mean errors by pass marks that we fixed beforehand. Its measurements are mostly of small molecules, and its desorptions mostly of weakly bound ones, near 200 K. The 55 free-energy barriers to desorption from metals were 22% off, mostly too high, which passes, but is no better than guessing one value for all (rev-vdW-DF2 was 30% off, mostly too low, and misses). Without Au and Ag r²SCAN+rVV10's error is 32%, which would miss. The 31 on bare oxides and graphite were 18% off, which passes (rev-vdW-DF2 was 29% off, and misses). The 20 prefactors of desorption were 1.5 decades off, mostly too high, which only just passes, but is no better than guessing one value for all. The 16 free-energy barriers to a first reaction on metals were 26% off, mostly too low, which misses (rev-vdW-DF2 was 26% off, mostly too low, and misses). The 14 free-energy barriers to a layer's decomposition on metals were 51% off, mostly too high, which misses, and is no better than guessing one value for all (rev-vdW-DF2 was 50% off, and misses). The worst was four times too high, in a perfect layer that left its fragments no free site, and 3 more layers gave no value. The 10 chances that a precursor reacts at a collision were 4.2 decades off, too high in 8, which misses, and is no better than guessing one value for all (rev-vdW-DF2 was 4.0 decades off, too high in 8, and misses). About half of those references are our estimates from the dose that saturates a face, whereas the calculation is for its best site. The 12 chances that H₂ or CH₄ reacts at a collision with a metal were 1.6 decades off, too high in 12, which passes (rev-vdW-DF2 was 1.0 decades off, too high in 10, and passes). The 43 full layers' densities were 27% off, which misses. On metals the outcome was right for 42 of 43 molecules that react on heating, and 18 of 27 that leave whole, which misses. Another 5 of its slowest cases hadn't ended. No rate was checked for a precursor of Mo, Ru or Hf, on a native oxide, or for any precursor on a layer. These are calculated steps on ideal slabs, and no forecast of whether or where a film grows, even where the methods agree. A rule that we built on such steps called 22 of 50 published cases of selective deposition rightly (44%), where always saying “no selectivity” gets 25."], "members": [{"member": "AcOH [acetic acid]", "r²SCAN+rVV10": 0.24, "rev-vdW-DF2": 0.25, "optB88-vdW": 0.33}, {"member": "BuSH [butanethiol]", "r²SCAN+rVV10": -0.97, "rev-vdW-DF2": -0.79, "optB88-vdW": -0.48}, {"member": "Hacac [acetylacetone (enol)]", "r²SCAN+rVV10": -0.92, "rev-vdW-DF2": -0.71, "optB88-vdW": -0.33}, {"member": "SiMe₂(NMe₂)₂ [bis(dimethylamino)dimethylsilane]", "r²SCAN+rVV10": -0.69, "rev-vdW-DF2": -0.48, "optB88-vdW": -0.24}, {"member": "SiMe₃(NMe₂) [(dimethylamino)trimethylsilane]", "r²SCAN+rVV10": -0.23, "rev-vdW-DF2": -0.11, "optB88-vdW": 0.11}, {"member": "aniline", "r²SCAN+rVV10": -2.17, "rev-vdW-DF2": -1.91, "optB88-vdW": -1.39}], "agreement": {"margin": 0.05, "all methods": {"on_each_member's_sign": {"agree": 5, "disagree": 1}, "on_each_pair's_order": {"agree": 14, "disagree": 0, "too_close_to_tell": 1}}, "rev-vdW-DF2 against r²SCAN+rVV10": {"on_each_member's_sign": {"agree": 6, "disagree": 0}, "on_each_pair's_order": {"agree": 14, "disagree": 0, "too_close_to_tell": 1}, "mean_difference": 0.165, "mean_absolute_difference_as_percent_of_the_mean_size": 19.0, "mean_absolute_difference_in_changes_between_members_as_percent_of_their_mean_size": 10.7}, "optB88-vdW against r²SCAN+rVV10": {"on_each_member's_sign": {"agree": 5, "disagree": 1}, "on_each_pair's_order": {"agree": 14, "disagree": 0, "too_close_to_tell": 1}, "mean_difference": 0.457, "mean_absolute_difference_as_percent_of_the_mean_size": 52.5, "mean_absolute_difference_in_changes_between_members_as_percent_of_their_mean_size": 29.2}}}]}